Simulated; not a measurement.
{"material": "amorphous Hf₆₇Si₂₆Al₇ oxynitride with 18% N", "family": "amorphous high-κ oxides", "design": {"base": "Hf", "second": "Si", "second_percent": 26, "third": "Al", "third_percent": 7, "fourth": null, "fourth_percent": 0, "nitrogen": 18}, "nominal_atomic_percent": {"Al": 2.5, "Hf": 23.91, "N": 11.58, "O": 52.74, "Si": 9.28}, "method": "One cell of this glass, which learned potentials quenched from the melt and DFT then relaxed. One cell's values scatter about the glass's. Springs kept the hot anions from pairing. So fast a quench leaves more disorder than a real glass has, and the composition may really crystallise or unmix. VASP then calculated the cells in r²SCAN+rVV10 at one k-point, without spin. A cell counts as relaxed if no force is over 0.15 eV/Å. A learned potential proposes how the ions follow a strain or a field, and directions in which it slides are pinned. That can leave one cell's modulus a fifth too high. The moduli are Voigt's averages, an upper bound. Neighbours are counted within 1.32 times the cation's usual distance to its three nearest anions, and their means are over the cations. The mean bond length averages each kind of bond's median. The formation energy is from the elements' crystals and molecules, whose runs had their own cutoff and k-meshes, with no correction. The electrons' responses are plain r²SCAN's. The spectrum is of independent electrons on a finer mesh, with the empty bands raised by HSE06's shift. Tauc's line is fitted where α is 30,000 to 200,000 per cm, and no gap is given where it ends well below the cells' lowest transitions. The index is at 633 nm, from ε∞ in a finite field, with that spectrum's dispersion.", "check_against_measurements": {"summary": "Against measurements on dense films and bulk glasses of oxides and oxynitrides, this method's mean error, and its root-mean-square error in a change, were: density 1% low and 5% (45 cases); Young's modulus 18% low and 21% (29 cases); index 1% high and 3% (34 cases); dielectric constant κ 3% low and 37% (76 cases); Tauc gap 13% low and 23% (31 cases, and 1 with no value). Over amorphous materials of all sorts, they were 1% high and 2% for 50 bond lengths, and 1% high and 13% for 53 coordination numbers. No formation energy or thermal conductivity was compared.", "properties": {"density": {"bar": "met", "least_change_taken_as_resolved": "12%"}, "Young's modulus": {"bar": "missed, with an error in a change of 21% (23% among films), against a bar of 11% and 64% for predicting no change", "least_change_taken_as_resolved": "26%"}, "refractive index": {"bar": "missed, with an error in a change of 4.1% among films, against a bar of 3.5% and 19% for predicting no change", "least_change_taken_as_resolved": "7%"}, "dielectric constant κ": {"bar": "missed, with an error in a change of 37% (45% among films), against a bar of 15% and 90% for predicting no change", "least_change_taken_as_resolved": "57%"}, "Tauc gap": {"bar": "missed, with an error in a change of 23%, against a bar of 9% and 39% for predicting no change", "least_change_taken_as_resolved": "26%"}, "mean bond length": {"bar": "missed, with an error in a change of 2.7% among films, against a bar of 2% and 22% for predicting no change", "least_change_taken_as_resolved": "4%"}, "mean coordination number": {"bar": "missed, with an error in a change of 13% (15% among films), against a bar of 10% and 69% for predicting no change", "least_change_taken_as_resolved": "17%"}}}, "atoms_in_the_cell": {"Al": 2, "Hf": 24, "N": 12, "O": 53, "Si": 10}, "density_g_per_cm3": 7.318, "youngs_modulus_gpa": 125.494, "mean_coordination": 5.472, "mean_bond_length_angstrom": 2.01, "formation_energy_ev_per_atom": -3.075, "static_dielectric_constant": 14.813, "refractive_index": 2.016, "tauc_gap_ev": 4.58, "bulk_modulus_gpa": 103.258, "shear_modulus_gpa": 48.362, "electronic_dielectric_constant": 3.938, "hse06_gap_between_levels_at_gamma_ev": 4.489, "failures": [], "structure_from_the_learned_potential": {"cubic_cell_side_angstrom": 10.903, "positions_angstrom": {"Al": [[9.956, 6.999, 10.089], [9.159, 1.462, 9.98]], "Hf": [[7.682, 9.679, 8.659], [5.254, 5.048, 10.393], [2.033, 2.583, 3.188], [9.845, 9.931, 0.502], [0.15, 5.483, 5.442], [9.149, 2.138, 2.98], [8.76, 9.715, 3.544], [5.828, 10.8, 2.656], [0.535, 8.1, 3.569], [8.896, 4.22, 0.069], [0.707, 2.182, 0.458], [3.539, 0.347, 5.491], [2.202, 6.275, 8.648], [6.268, 6.756, 3.778], [0.229, 2.038, 5.84], [6.959, 8.029, 0.598], [10.429, 4.067, 8.419], [3.71, 7.831, 1.758], [1.423, 0.719, 8.533], [5.076, 2.341, 7.512], [3.947, 1.798, 10.86], [3.438, 7.667, 4.971], [6.472, 3.2, 1.975], [7.35, 0.702, 6.002]], "N": [[9.413, 0.944, 5.058], [0.503, 0.177, 6.782], [8.793, 8.435, 10.351], [7.427, 7.709, 7.631], [4.191, 4.287, 1.297], [5.968, 8.718, 9.624], [0.805, 7.344, 9.574], [5.085, 6.089, 8.49], [3.282, 8.328, 10.557], [10.402, 9.245, 4.802], [9.853, 8.368, 2.229], [10.812, 0.654, 10.103]], "O": [[5.919, 4.672, 3.315], [7.502, 5.322, 6.169], [2.279, 6.455, 1.377], [6.585, 0.3, 7.832], [7.211, 2.723, 6.702], [7.72, 6.7, 2.245], [8.183, 0.052, 10.175], [3.18, 6.541, 6.833], [3.593, 3.599, 3.885], [7.346, 9.412, 2.016], [5.223, 6.536, 5.597], [10.265, 6.195, 3.529], [9.332, 2.262, 0.676], [0.704, 2.583, 7.706], [9.363, 5.558, 9.271], [9.7, 3.851, 6.461], [2.924, 5.085, 10.132], [5.409, 1.516, 1.332], [5.103, 8.323, 3.491], [6.814, 3.921, 0.117], [8.771, 10.161, 6.924], [4.279, 0.07, 9.96], [0.189, 2.088, 2.543], [1.495, 6.864, 4.942], [3.471, 9.346, 5.907], [4.189, 0.206, 3.615], [2.547, 1.57, 1.494], [5.343, 1.273, 5.75], [6.951, 6.33, 10.111], [9.702, 6.653, 6.325], [6.996, 10.373, 4.436], [0.929, 5.295, 7.47], [2.469, 8.581, 3.255], [3.359, 1.307, 7.405], [4.892, 3.067, 9.483], [2.194, 2.11, 9.933], [0.062, 3.828, 10.349], [0.841, 9.308, 0.532], [8.807, 2.952, 9.135], [8.378, 3.416, 4.424], [0.796, 3.719, 4.673], [1.898, 1.349, 4.777], [5.052, 9.473, 1.067], [8.373, 3.903, 2.064], [9.766, 6.028, 0.814], [3.926, 6.213, 3.357], [4.569, 4.109, 6.763], [7.732, 7.586, 4.853], [7.192, 1.543, 2.903], [1.55, 3.978, 1.552], [5.314, 6.751, 1.037], [1.855, 9.762, 8.942], [9.436, 0.118, 2.224]], "Si": [[10.131, 10.43, 5.971], [8.116, 3.831, 5.927], [4.631, 5.713, 6.902], [8.114, 6.887, 6.316], [2.597, 4.971, 0.857], [1.659, 8.725, 10.161], [4.556, 9.434, 10.35], [4.296, 4.69, 2.982], [9.377, 6.741, 2.242], [6.352, 7.181, 8.801]]}}, "structure_relaxed_by_dft": {"cubic_cell_side_angstrom": 10.854, "positions_angstrom": {"Al": [[9.888, 6.927, 10.021], [9.106, 1.416, 9.961]], "Hf": [[7.685, 9.651, 8.56], [5.222, 5.042, 10.433], [2.071, 2.58, 3.143], [9.793, 9.84, 0.517], [0.15, 5.457, 5.372], [9.23, 1.937, 2.984], [8.702, 9.564, 3.597], [5.813, 10.708, 2.644], [0.585, 8.039, 3.452], [8.85, 4.157, 0.139], [0.727, 2.172, 0.418], [3.569, 0.389, 5.51], [2.128, 6.163, 8.562], [6.239, 6.762, 3.776], [0.28, 2.015, 5.797], [6.921, 7.999, 0.573], [10.205, 4.007, 8.32], [3.706, 7.858, 1.754], [1.472, 0.715, 8.49], [5.094, 2.392, 7.531], [3.98, 1.847, 0.003], [3.414, 7.691, 4.971], [6.598, 3.13, 2.231], [7.361, 0.849, 5.915]], "N": [[9.463, 0.911, 5.008], [0.652, 0.131, 6.683], [8.745, 8.363, 10.278], [7.368, 7.641, 7.543], [4.06, 4.337, 1.323], [5.948, 8.697, 9.527], [0.787, 7.283, 9.494], [5.0, 6.078, 8.471], [3.286, 8.311, 10.519], [10.422, 9.148, 4.74], [9.784, 8.262, 2.203], [10.773, 0.63, 10.031]], "O": [[5.866, 4.698, 3.336], [7.459, 5.379, 5.735], [2.194, 6.5, 1.451], [6.644, 0.365, 7.76], [7.108, 2.889, 6.902], [7.664, 6.604, 2.236], [8.136, 0.005, 10.153], [3.101, 6.522, 6.775], [3.501, 3.726, 3.937], [7.361, 9.333, 2.012], [5.186, 6.581, 5.6], [10.186, 6.102, 3.52], [9.324, 2.211, 0.694], [0.569, 2.52, 7.686], [9.235, 5.502, 9.225], [9.515, 3.81, 6.256], [2.858, 5.102, 10.116], [5.316, 1.638, 1.501], [5.141, 8.379, 3.433], [6.782, 3.97, 0.396], [8.816, 10.11, 6.859], [4.312, 0.127, 9.929], [0.282, 1.957, 2.489], [1.5, 6.822, 4.855], [3.556, 9.335, 5.945], [4.197, 0.263, 3.629], [2.566, 1.581, 1.457], [5.355, 1.374, 5.733], [6.89, 6.297, 10.059], [9.663, 6.616, 6.3], [6.96, 10.397, 4.444], [0.853, 5.184, 7.4], [2.503, 8.626, 3.265], [3.371, 1.329, 7.408], [4.938, 3.12, 9.499], [2.229, 2.12, 9.872], [0.031, 3.794, 10.214], [0.838, 9.209, 0.538], [8.668, 2.906, 9.162], [7.731, 2.897, 4.479], [0.694, 3.666, 4.569], [1.976, 1.42, 4.774], [5.08, 9.452, 1.026], [8.526, 3.82, 2.242], [9.727, 5.953, 0.798], [3.96, 6.291, 3.345], [4.507, 4.121, 6.729], [7.745, 7.715, 4.774], [7.354, 1.29, 2.611], [1.441, 3.984, 1.531], [5.286, 6.741, 1.046], [1.867, 9.708, 8.903], [9.53, 10.852, 2.279]], "Si": [[10.196, 10.337, 5.921], [7.903, 3.803, 5.818], [4.568, 5.724, 6.877], [8.093, 6.915, 6.202], [2.491, 5.014, 0.883], [1.661, 8.651, 10.101], [4.551, 9.416, 10.261], [4.251, 4.737, 2.98], [9.316, 6.648, 2.23], [6.296, 7.144, 8.734]]}}, "run_times": ["melt and quench on the learned potential PET-MAD-S 1.6 (with VASP's single points, to correct its pressure), 6 runs (98 to 101 atoms): 7,273 to 10,725 s each on 4 vCPUs (AMD EPYC).", "r²SCAN+rVV10 relaxation in VASP, 6 runs (98 to 101 atoms): 303 to 1,245 s each on 16 vCPUs (AMD EPYC, Intel Xeon).", "r²SCAN response to a field in VASP, 4 runs (98 to 101 atoms): 749 to 1,607 s each on 16 vCPUs (AMD EPYC, Intel Xeon).", "r²SCAN+rVV10 force constants in VASP, 4 runs (98 to 101 atoms): 537 to 787 s each on 16 vCPUs (AMD EPYC, Intel Xeon).", "r²SCAN+rVV10 elastic constants in VASP, 6 runs (98 to 101 atoms): 821 to 1,549 s each on 16 vCPUs (AMD EPYC, Intel Xeon).", "HSE06 levels in VASP, 4 runs (98 to 101 atoms): 151 to 226 s each on 16 vCPUs (AMD EPYC, Intel Xeon).", "r²SCAN optical spectrum in VASP, 4 runs (98 to 101 atoms): 495 to 1,010 s each on 16 vCPUs (AMD EPYC, Intel Xeon)."]}